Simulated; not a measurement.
{"formula": "TlNpBr4", "space_group": "C2/c", "property": "relaxed structure and formation energy", "method": {"name": "r²SCAN+rVV10", "program": "dft", "known_error": "On compounds of Pa to Cm in our tests, with or without rVV10, it missed over 50 measured formation enthalpies by 0.07 to 0.08 eV per atom and 147 volumes by 2.2% on average."}, "notes": ["The values with spin–orbit coupling rest on a further run, with no atom moved and the spins started along c. All the others leave it out. With Pa to Cm we haven't tested the coupling's effect on the formation energy against measurement, and it can differ much between functionals and between programs.", "The hull is built from a list of measured and predicted phases of these elements, in the same method. Most of those were relaxed by a learned potential and then loosely by DFT, which in a few left the potential's cell as it was.", "In our tests the cohesive energies of Th to Cm missed by up to 1 eV per atom.", "Without spin–orbit coupling, which lowers free atoms of Tl, Pb, Bi and Po, the cohesive energy is too high.", "A label such as Br1 counts that element's sites, in the structure's order.", "The formation energy is relative to hcp Tl, α-Np and solid Br₂.", "Our list of phases has no other structure of this formula, so none was compared.", "A partly filled 5f shell has several states in r²SCAN, and a calculation can end in one that is up to 0.1 eV per atom above the lowest, with another gap and another ranking of the magnetic orders.", "The moments on neptunium are the spins alone, without the orbital moment, which opposes the spin and is usually as large or larger. The real moments on neptunium, and their order, may be quite different, or they may vanish.", "Neptunium has no stable isotope, so this crystal is radioactive.", "With spin–orbit coupling a gap in r²SCAN+rVV10 is usually too narrow, so it needn't be nearer the real one than the gap without.", "r²SCAN+rVV10 can choose the wrong magnetic order, or give one to a crystal that really has none."], "caution": "Some of these results are doubtful; see the notes after them.", "values": {"formation_energy_eV_per_atom": -1.545, "energy_above_hull_meV_per_atom": 95, "cohesive_energy_eV_per_atom": 3.74, "band_gap_eV": 1.72, "gap_is_direct": false, "least_direct_gap_eV": 1.79, "density_g_per_cm3": 5.84, "volume_Å3_per_atom": 36.07, "magnetic_order": "ferromagnetic", "kind_of_order_is_decided_in_this_method": false, "net_moment_μB_per_formula_unit": 4.0, "formation_energy_with_spin_orbit_eV_per_atom": -1.474, "band_gap_with_spin_orbit_eV": 1.45, "dimensions_of_bonding": 2, "is_polar": false, "nearest_neighbours_Å": {"Np–Br": 2.85, "Tl–Br": 3.31}, "neighbours": {"Tl": "6 Br (2 at 3.31, 2 at 3.32 and 2 at 3.35 Å) [TlBr₆ octahedron, angles 73 to 107°]", "Np": "6 Br (2 at 2.85 and 4 at 2.93 Å) [NpBr₆ octahedron, angles 81 to 99°]", "Br1": "1 Np at 2.85 Å and 2 Tl at 3.31 and 3.32 Å", "Br2": "2 Np at 2.93 Å (99° apart) and 1 Tl at 3.35 Å"}, "lowest_mixture_of_other_formulas": [{"formula": "Tl2NpBr5", "space_group": "Pnma", "share_of_atoms": 0.667, "formation_energy_eV_per_atom": -1.484, "structure_is_by_analogy": true}, {"formula": "NpBr3", "space_group": "P6_3/m", "share_of_atoms": 0.333, "formation_energy_eV_per_atom": -1.952, "structure_is_from": "the Materials Project"}], "energy_above_that_mixture_meV_per_atom": 95}, "structure": {"cell": {"a": 17.895, "b": 4.473, "c": 11.903, "beta": 114.7}, "sites": [["Tl", "4e", 0, 0.2414, 0.25], ["Np", "4c", 0.25, 0.25, 0], ["Br", "8f", 0.0838, 0.2603, 0.9728], ["Br", "8f", 0.2026, 0.2499, 0.3244]], "relaxed_in": "r²SCAN+rVV10", "before_relaxation": {"source": "a calculated one from the Alexandria database", "space_group": "C2/c", "cell": {"a": 18.931, "b": 4.439, "c": 13.269, "beta": 119.49}, "sites": [["Tl", "4e", 0, 0.2366, 0.25], ["Np", "4c", 0.25, 0.25, 0], ["Br", "8f", 0.0886, 0.2659, 0.9625], ["Br", "8f", 0.2043, 0.2494, 0.3341]]}}, "notes_on_the_results": {"notes": ["DFT reaches this structure both by itself and after a learned potential has taken the relaxation's first steps. No distortion of lower symmetry was looked for, except any that an order of spins or orbitals brings, so the crystal may be unstable against one.", "Through its 6 Br, Tl shares edges with 2 Tl and 4 Np. Through its 6 Br, Np shares edges with 4 Tl and 2 Np.", "The strongest bonds, judged by their lengths, form layers, and the shortest contact between those is Br–Br at 3.68 Å.", "The magnetic order is undecided, since the lowest states are too close to rank with confidence.", "The band gap is indirect, from Γ to a point near k = (0.11, 0.5, −0.03). Both edges of the gap belong to the majority spin. The least direct gap within one spin lies at a point near k = (0.06, 0.03, 0.03). r²SCAN puts the filled 5f levels of neptunium too high and the empty ones too low, so the real gap may be much wider than r²SCAN's, as it was by 1.5 to 2 eV in our tests of three dioxides. Here k is in the reciprocal axes of the conventional cell."]}, "run_times": {"relaxation_and_ground_state": ["The learned potential PET-OMat, first guess at the structure, which DFT may not use (12 atoms): 7 s on 4 vCPUs (Intel Xeon).", "r²SCAN+rVV10 single point, 4 runs (12 atoms, spin-polarised): from 2.0 min (24 k-points, light settings) to 10 min (20 k-points) on 4 vCPUs (Intel Xeon), summing to 21 min.", "r²SCAN+rVV10 single point, 15 runs (spin-polarised): from 47 s (24 atoms, 12 k-points, light settings) to 14 min (24 atoms, 54 k-points) on 16 vCPUs (Intel Xeon), summing to 43 min.", "r²SCAN+rVV10 relaxation, 8 runs (spin-polarised): from 2.6 min (12 atoms, 24 k-points, 2 steps) to 11 min (24 atoms, 60 k-points, 2 steps) on 16 vCPUs (Intel Xeon), summing to 49 min.", "r²SCAN+rVV10 relaxation, 2 runs (24 atoms, spin-polarised, 2 steps): 8.4 min (60 k-points) and 9.6 min (54 k-points) on 32 vCPUs (Intel Xeon).", "r²SCAN+rVV10 single point with band energies, 4 runs (12 atoms, spin-polarised): from 3.1 min (24 k-points, bands at 16 k-points) to 3.7 min (120 k-points, bands at 60 k-points) on 16 vCPUs (Intel Xeon), summing to 14 min.", "r²SCAN+rVV10+SOC single point with band energies, 2 runs (12 atoms, 24 k-points): 6.5 min (bands at 16 k-points) and 15 min (with a search for the band edges over many further k-points) on 16 vCPUs (Intel Xeon).", "Together these used 45 vCPU-hours."]}}